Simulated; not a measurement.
{"formula": "CsRb2ZrCl8", "space_group": "P2/m", "property": "electric field gradients and quadrupole couplings", "method": {"name": "r²SCAN+rVV10", "program": "dft", "known_error": "In our tests on 74 crystals, none a known magnet or with a U, 83 quadrupole couplings lay typically 10% from the measured ones, but small ones can be far off, and in four salts with nearly degenerate d orbitals Fe's Mössbauer splittings were mostly 1.6 to 3 times too large."}, "notes": ["The gradients are for atoms at rest. Vzz is the tensor's principal value of largest size. A coupling is the size of eQVzz/h, for the isotope's tabulated quadrupole moment Q (Stone, IAEA, INDC(NDS)-0833, 2021). A site's number counts its element's sites in the structure's order.", "The gradients are those of the magnetic state, whose order, uneven filling of the orbitals or slight distortion can give a site a gradient or an asymmetry that the structure's symmetry forbids. Where it makes a site's atoms differ, the largest is given. An NQR line leaves out the hyperfine field of that order, which would split it.", "The remaining notes are on the crystal's structure and ground state.", "r²SCAN+rVV10 can choose the wrong magnetic order, or give one to a crystal that really has none."], "caution": "The crystal's structure or ground state is in some doubt; see the notes after the results.", "values": {"sites": {"Cs": {"Vzz_1e21_V_per_m2": 3.12, "asymmetry": 0.5, "isotope": "133Cs", "quadrupole_coupling_size_MHz": 0.259, "highest_NQR_line_MHz": 0.054}, "Rb": {"Vzz_1e21_V_per_m2": -2.49, "asymmetry": 0.45, "isotope": "87Rb", "quadrupole_coupling_size_MHz": 8.03, "highest_NQR_line_MHz": 4.15}, "Zr": {"Vzz_1e21_V_per_m2": 2.05, "asymmetry": 0.69, "isotope": "91Zr", "quadrupole_coupling_size_MHz": 8.74, "highest_NQR_line_MHz": 2.43}, "Cl1": {"Vzz_1e21_V_per_m2": 6.21, "asymmetry": 0.32, "Vzz_axis": "towards a neighbouring Zr", "isotope": "35Cl", "quadrupole_coupling_size_MHz": 12.3, "highest_NQR_line_MHz": 6.24}, "Cl2": {"Vzz_1e21_V_per_m2": 26.4, "asymmetry": 0.06, "Vzz_axis": "along a (towards a neighbouring Cl)", "isotope": "35Cl", "quadrupole_coupling_size_MHz": 52.1, "highest_NQR_line_MHz": 26.1}, "Cl3": {"Vzz_1e21_V_per_m2": 5.55, "asymmetry": 0.18, "Vzz_axis": "towards a neighbouring Zr", "isotope": "35Cl", "quadrupole_coupling_size_MHz": 11.0, "highest_NQR_line_MHz": 5.51}}}, "structure": {"cell": {"a": 5.73, "b": 7.007, "c": 9.324, "beta": 107.1}, "sites": [["Cs", "1a", 0, 0, 0], ["Rb", "2n", 0.3571, 0.5, 0.689], ["Zr", "1c", 0, 0, 0.5], ["Cl", "2m", 0.3572, 0, 0.7286], ["Cl", "2n", 0.2315, 0.5, -0.0009], ["Cl", "4o", 0.1774, 0.2493, 0.3768]], "relaxed_in": "r²SCAN+rVV10", "starting_structure": "a calculated one from the Alexandria database"}, "ground_state": {"method": "r²SCAN+rVV10", "program": "dft", "energy_above_hull_meV_per_atom": 48, "magnetic_order": "antiferromagnetic"}, "notes_on_the_results": {"notes": ["By Löwdin's projections, Cl1's p orbital along the axis of Vzz holds 1.75 electrons, and the two across it 1.86 each on average; Cl2's p orbital along the axis of Vzz holds 1.48 electrons, and the two across it 1.94 each on average; Cl3's p orbital along the axis of Vzz holds 1.76 electrons, and the two across it 1.87 each on average. These counts move charge from anions to cations, so they compare only between sites with like neighbours, and to about 0.03 electron. In our tests such counts followed large changes of a gradient, but not always those of about 10%.", "The remaining notes are on the crystal's structure and ground state.", "Where a spin is spread over several atoms, as here, the gap in r²SCAN+rVV10 was typically about half of HSE06's in our tests."]}, "run_times": {"this_property": ["r²SCAN+rVV10 single point with electric field gradients (24 atoms, 120 k-points, spin-polarised): 61 s on 16 vCPUs (Intel Xeon).", "r²SCAN+rVV10 single point (24 atoms, 120 k-points, spin-polarised): 64 s on 16 vCPUs (Intel Xeon).", "Together these used 33 vCPU-minutes."]}}